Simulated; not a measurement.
{"material": "LiCaGe2", "space_group": "Pnma (62)", "method": "Plane-wave PAW DFT in our DFT code, on a perfect, fully ordered crystal, which may really be disordered, or stable only at another pressure or temperature. The main method, r²SCAN, relaxed it at 0 K within its space group, and searched its primitive cell for a lower electronic or magnetic state. Its Fermi surface is in r²SCAN, PBEsol, LAK (the meta-GGA of Lebeda, Aschebrock and Kümmel), HSE06 and r²SCAN with spin–orbit coupling, all from that structure and any moments, with no further search. Spin–orbit coupling is left out unless it's named. The interpolated bands were cut into sheets at a row of energies, for a thermal mean at 295 K, and Chambers's formula was summed over the electrons' semiclassical orbits on them, without magnetic breakdown. Except in any section on phonons, the scattering isn't calculated. Every state is assumed to have either the same mean free path λ or the same relaxation time, whose size then cancels from the weak-field Hall coefficient.", "definitions": "The Hall tensor R is that of E = (R B) × J, and is negative for electrons. Its mean is a third of its trace. The Hall density is 1/|eR|, from that mean, and counts the carriers only for a single round pocket. ρλ is the resistivity times an equal path, and its mean is that of the mean conductivity. The Hall mobility is the size of the mean R over the mean resistivity, so in an anisotropic metal it mixes directions. It's left out where the anisotropy is extreme, or puts it above the mobility for every choice of axes. The ballistic conductance is per area of the named plane. x lies along a, y in the plane of a and b, and z at right angles to both.", "tests": "Our tests, as shares of a Hall tensor's largest component (or of 0.5e-10 m³/C, if that is more), for assumed scattering: in the main method, finer meshes and sheets moved about 4,000 metals' tensors at 0 K by a median 0.3%, about one in 100 by over 10%, and the worst by 56%. Our own sum over the triangles stands in for the orbits where the usual sheets failed, where ρλ differs over tenfold between directions, or where the tensors at 0 and 295 K lie very far apart. In PBEsol, VASP with BoltzTraP2 repeated 131 cells of up to 8 atoms within a median 2.5% for equal paths and 5% for equal times, though a tenth were over about 20% off, and the worst 73%. The finer settings moved the mean transverse magnetoresistance at 100 T nm by a median 0.3% of itself and up to 20%, where it's over 0.001%. HSE06's k-mesh is twice as coarse as the others', and neither it nor the phonons' meshes were tested.", "lab_check": "Our Hall coefficients missed their lab check, which was fixed beforehand for equal paths. In 15 nonmagnetic compounds at room temperature, two of them silicides and none an aluminide, the main method's differed from the measured ones by a median 59%, with one sign wrong, and 5 of 14 elements' signs were wrong too. For equal times the compounds' differed by 57%, with no sign wrong. With the phonons' own scattering they differed by 39%, with no sign wrong, in the 14 that gave a value. Most of the measurements are of films or were read off figures, and three doubtful ones were left out. Other studies of three of our worst misses, which we looked for only afterwards, differ from those used by up to tenfold and lie nearer to ours, so these figures may overstate our errors up to twofold.", "series": ["Crystals in Pnma with 4+4 Ge, 4 Li and 4 X in the primitive cell: Hall coefficients"], "doubts": ["Some of these results are doubtful; see the notes after them."], "with_the_phonons'_scattering": "Its phonons weren't calculated, so its stability is unchecked too.", "Hall_coefficient_at_295_K_for_assumed_scattering_1e-10_m3_C": {"r²SCAN": {"equal_mean_free_paths": {"field along a": 4.52, "field along b": 10.8, "field along c": 6.81, "mean": 7.39}, "equal_relaxation_times": {"field along a": 4.98, "field along b": 15.2, "field along c": 5.52, "mean": 8.55}}, "PBEsol": {"equal_mean_free_paths": {"field along a": 4.38, "field along b": 10.2, "field along c": 6.75, "mean": 7.1}, "equal_relaxation_times": {"field along a": 5.1, "field along b": 13.4, "field along c": 5.39, "mean": 7.95}}, "LAK": {"equal_mean_free_paths": {"field along a": 4.52, "field along b": 11.3, "field along c": 6.96, "mean": 7.59}, "equal_relaxation_times": {"field along a": 5.05, "field along b": 15.9, "field along c": 5.53, "mean": 8.82}}, "HSE06": {"equal_mean_free_paths": {"field along a": 4.51, "field along b": 11.5, "field along c": 6.88, "mean": 7.63}, "equal_relaxation_times": {"field along a": 4.91, "field along b": 16.4, "field along c": 5.59, "mean": 8.98}}, "r²SCAN with spin–orbit coupling": {"equal_mean_free_paths": {"field along a": 4.63, "field along b": 10.6, "field along c": 6.84, "mean": 7.36}, "equal_relaxation_times": {"field along a": 4.91, "field along b": 14.5, "field along c": 5.32, "mean": 8.23}}}, "its_mean_for_equal_paths": {"sign": "All 5 methods with a value have it positive, though they share that assumption.", "range_across_methods_1e-10_m3_C": 0.53, "as_percent_of_their_mean_size": 7.1}, "from_that_mean": {"r²SCAN": {"sign": "as of holes", "Hall_density_1e22_per_cm3": 0.845, "Hall_density_per_atom": 0.177, "Hall_mobility_for_each_nm_of_path_cm2_V_s": 2.54}, "PBEsol": {"sign": "as of holes", "Hall_density_1e22_per_cm3": 0.879, "Hall_density_per_atom": 0.185, "Hall_mobility_for_each_nm_of_path_cm2_V_s": 2.49}, "LAK": {"sign": "as of holes", "Hall_density_1e22_per_cm3": 0.822, "Hall_density_per_atom": 0.173, "Hall_mobility_for_each_nm_of_path_cm2_V_s": 2.58}, "HSE06": {"sign": "as of holes", "Hall_density_1e22_per_cm3": 0.818, "Hall_density_per_atom": 0.172, "Hall_mobility_for_each_nm_of_path_cm2_V_s": 2.59}, "r²SCAN with spin–orbit coupling": {"sign": "as of holes", "Hall_density_1e22_per_cm3": 0.848, "Hall_density_per_atom": 0.178, "Hall_mobility_for_each_nm_of_path_cm2_V_s": 2.5}}, "by_band_in_r²SCAN_for_equal_paths": {"about": "The bands near the Fermi level, upwards in energy, but for those with next to no part. Two that a screw axis sticks together on a face of the zone count as one.", "bands": [{"percent_of_the_conductivity": 7.2, "part_of_the_mean_Hall_coefficient_1e-10_m3_C": 2.99}, {"percent_of_the_conductivity": 55.8, "part_of_the_mean_Hall_coefficient_1e-10_m3_C": 4.28}, {"percent_of_the_conductivity": 37.0, "part_of_the_mean_Hall_coefficient_1e-10_m3_C": 0.115}]}, "magnetoresistance": {"about": "The rise of the resistivity in a field, in % and to no finer than 0.001, for equal paths. It depends only on the field times the path. A mean is over fields and currents along x, y and z. These values have no lab check.", "transverse_mean": {"r²SCAN": {"100 T nm": 0.54, "1000 T nm": 20.0}, "PBEsol": {"100 T nm": 0.64, "1000 T nm": 22.0}, "LAK": {"100 T nm": 0.52, "1000 T nm": 19.0}, "HSE06": {"100 T nm": 0.54, "1000 T nm": 20.0}, "r²SCAN with spin–orbit coupling": {"100 T nm": 1.6, "1000 T nm": 40.0}}, "longitudinal_mean": {"r²SCAN": {"100 T nm": 0.2, "1000 T nm": 5.6}, "PBEsol": {"100 T nm": 0.23, "1000 T nm": 6.5}, "LAK": {"100 T nm": 0.18, "1000 T nm": 5.0}, "HSE06": {"100 T nm": 0.19, "1000 T nm": 5.3}, "r²SCAN with spin–orbit coupling": {"100 T nm": 0.18, "1000 T nm": 4.3}}, "in_r²SCAN_at_100_T_nm": {"field along x": {"current along x": 0.23, "current along y": 0.12, "current along z": 1.1}, "field along y": {"current along x": 0.39, "current along y": 0.031, "current along z": 0.98}, "field along z": {"current along x": 0.54, "current along y": 0.17, "current along z": 0.34}}}, "Fermi_surface": {"r²SCAN": {"rho_lambda_1e-16_ohm_m2": {"along a": 37.4, "along b": 17.7, "along c": 50.1, "mean": 29.1}, "mean_speed_1e5_m_s": 4.62, "ballistic_conductance_1e15_S_m2": {"(001)": 0.188, "(100)": 0.206, "(010)": 0.336, "(110)": 0.334, "(101)": 0.195, "(011)": 0.326, "(111)": 0.322}}, "PBEsol": {"rho_lambda_1e-16_ohm_m2": {"along a": 35.1, "along b": 18.1, "along c": 46.9, "mean": 28.5}, "mean_speed_1e5_m_s": 4.49, "ballistic_conductance_1e15_S_m2": {"(001)": 0.196, "(100)": 0.218, "(010)": 0.333, "(110)": 0.334, "(101)": 0.209, "(011)": 0.325, "(111)": 0.323}}, "LAK": {"rho_lambda_1e-16_ohm_m2": {"along a": 38.2, "along b": 17.9, "along c": 50.5, "mean": 29.4}, "mean_speed_1e5_m_s": 4.65, "ballistic_conductance_1e15_S_m2": {"(001)": 0.186, "(100)": 0.202, "(010)": 0.332, "(110)": 0.33, "(101)": 0.191, "(011)": 0.323, "(111)": 0.318}}, "HSE06": {"rho_lambda_1e-16_ohm_m2": {"along a": 37.8, "along b": 17.9, "along c": 50.9, "mean": 29.4}, "mean_speed_1e5_m_s": 5.18, "ballistic_conductance_1e15_S_m2": {"(001)": 0.188, "(100)": 0.206, "(010)": 0.332, "(110)": 0.331, "(101)": 0.193, "(011)": 0.323, "(111)": 0.318}}, "r²SCAN with spin–orbit coupling": {"rho_lambda_1e-16_ohm_m2": {"along a": 38.9, "along b": 17.6, "along c": 51.0, "mean": 29.4}, "mean_speed_1e5_m_s": 4.58, "ballistic_conductance_1e15_S_m2": {"(001)": 0.183, "(100)": 0.2, "(010)": 0.335, "(110)": 0.332, "(101)": 0.191, "(011)": 0.325, "(111)": 0.32}}}, "at_0_K": {"Hall_coefficient_1e-10_m3_C": {"r²SCAN": {"equal_mean_free_paths": {"field along a": 4.65, "field along b": 11.0, "field along c": 7.02, "mean": 7.55}, "equal_relaxation_times": {"field along a": 4.99, "field along b": 14.1, "field along c": 5.53, "mean": 8.21}}}, "largest_change_of_a_component_with_finer_meshes_and_sheets_in_r²SCAN": {"equal_mean_free_paths": {"1e-10_m3_C": 0.037, "percent_of_the_largest_component": 0.3}, "equal_relaxation_times": {"1e-10_m3_C": 0.07, "percent_of_the_largest_component": 0.5}}}, "copper_calculated_likewise": {"Hall_coefficient_at_295_K_1e-10_m3_C": {"with_the_phonons'_scattering": {"r²SCAN": -0.399, "PBEsol": -0.389, "RPBE": -0.477}, "equal_mean_free_paths": {"r²SCAN": -0.357, "PBEsol": -0.358, "LAK": -0.35, "HSE06": -0.375}, "equal_relaxation_times": {"r²SCAN": -0.452, "PBEsol": -0.453, "LAK": -0.444, "HSE06": -0.472}}, "transverse_magnetoresistance_at_100_T_nm_percent": {"r²SCAN": 0.027, "PBEsol": 0.027, "LAK": 0.027, "HSE06": 0.028}}, "structure_in_r²SCAN": {"conventional_cell": {"lengths_A": [8.0325, 3.9074, 10.7052], "angles_deg": [90.0, 90.0, 90.0]}, "primitive_vectors_A": [[8.0325, 0.0, 0.0], [0.0, 3.9074, 0.0], [0.0, 0.0, 10.7052]], "fractional_sites": [["Li", 0.0061, 0.25, 0.1113], ["Li", 0.4939, 0.75, 0.6113], ["Li", 0.9939, 0.75, 0.8887], ["Li", 0.5061, 0.25, 0.3887], ["Ca", 0.368, 0.25, 0.8645], ["Ca", 0.132, 0.75, 0.3645], ["Ca", 0.632, 0.75, 0.1355], ["Ca", 0.868, 0.25, 0.6355], ["Ge", 0.2725, 0.25, 0.5639], ["Ge", 0.2275, 0.75, 0.0639], ["Ge", 0.7275, 0.75, 0.4361], ["Ge", 0.7725, 0.25, 0.9361], ["Ge", 0.3384, 0.25, 0.1782], ["Ge", 0.1616, 0.75, 0.6782], ["Ge", 0.6616, 0.75, 0.8218], ["Ge", 0.8384, 0.25, 0.3218]]}, "notes_on_the_results": {"doubts": ["In r²SCAN its ρλ differs 2.8-fold between directions, so a polycrystal's Hall coefficient can lie far from this mean."]}, "run_times": ["r²SCAN relaxation of the crystal, with a search for lower electronic states, in our DFT code (16 atoms): 162 s on 32 vCPUs (Intel Xeon).", "r²SCAN Fermi sheets at 295 K, with their orbits in a magnetic field, in our DFT code (16 atoms): 62 s on 16 vCPUs (Intel Xeon).", "r²SCAN Fermi sheets at 0 K, with their orbits in a magnetic field, in our DFT code, 2 runs (16 atoms): 50 to 76 s each on 16 vCPUs (AMD EPYC, Intel Xeon).", "PBEsol Fermi sheets at 295 K, with their orbits in a magnetic field, in our DFT code (16 atoms): 75 s on 16 vCPUs (Intel Xeon).", "LAK Fermi sheets at 295 K, with their orbits in a magnetic field, in our DFT code (16 atoms): 56 s on 16 vCPUs (AMD EPYC).", "HSE06 Fermi sheets at 295 K, with their orbits in a magnetic field, in our DFT code (16 atoms): 250 s on 16 vCPUs (Intel Xeon).", "r²SCAN with spin–orbit coupling Fermi sheets at 295 K, with their orbits in a magnetic field, in our DFT code (16 atoms): 176 s on 16 vCPUs (Intel Xeon)."]}